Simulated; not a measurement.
{"formula": "ZrNb2Mn3", "space_group": "P4/mmm", "property": "optical response and colour of a metal", "method": {"name": "r²SCAN", "program": "dft", "known_error": "In our tests on 21 metals, its reflectance near 633 nm missed the measured one by 4 percentage points in the median, but by 19 to 28 in copper, TiN and AuAl₂, and in an earlier test by 38 in VN."}, "notes": ["The spectrum is that of independent particles, without local fields or spin–orbit coupling. The free electrons' damping isn't calculated, but taken as 0.1 eV. The transitions between bands are smeared by 0.1 eV, and their lifetimes, which would smooth peaks and dips, are left out.", "A reflectance is a flat surface's at normal incidence, and the colour is that of its mirror reflection in daylight. They and ε are means over polarisations. The film is free-standing and has that mean ε, and the sunlight is AM1.5G. The sphere is far smaller than the wavelength, and a value for a range is a mean over photon energy. The dip is the lowest clear local minimum from 390 to 750 nm, and its place is only rough.", "These are the figures of the magnetic order that is given, and can change much with that order. The plasma energy and colour can be far off if the moments are false.", "The lowest plasmon is taken as the first energy at which ε₁ rises through zero with an ε₂ under 2, or under 5 if that zero is sharp. The strongest peak of energy loss can lie far higher. Over 8 eV ε₁ often grazes zero, so the plasmon can be many eV wide, and another zero could have counted. Its energy hasn't been tested against measurement.", "The remaining notes are on the crystal's structure and ground state.", "r²SCAN can give a metal moments that are too large, or that the real one lacks, and can choose the wrong order.", "r²SCAN's large moments on Mn made several metals' volumes over 5% too large in our tests."], "caution": "The crystal's structure or ground state is in some doubt; see the notes after the results.", "values": {"unscreened_plasma_energy_of_free_electrons_eV": 4.58, "least_unscreened_plasma_energy_over_polarisations_eV": 2.52, "polarisation_of_plasmon_and_onset": "across c", "lowest_plasmon_eV": 18.44, "interband_onset_eV": null, "reflectance_percent": {"450 nm": 46, "550 nm": 49, "633 nm": 52, "650 nm": 53}, "permittivity_at_633_nm": {"ε1": -0.09, "ε2": 18}, "dip_in_reflectance": {"wavelength_nm": 410, "reflectance_percent": 46}, "interband_ε2": {"0.5 eV": 56, "0.75 eV": 55, "1 eV": 35, "1.25 eV": 27, "1.5 eV": 23, "2 eV": 18, "3 eV": 16, "5 eV": 11}, "plasmonic_quality_−ε1/ε2_at_633_nm": 0.0, "colour_CIELAB": {"L*": 76, "a*": 2, "b*": 3, "C*": 4}, "sunlight_absorbed_by_an_opaque_piece_percent": 42, "daylight_through_a_10_nm_film_percent": 27, "width_of_hyperbolic_range_eV": 0.0, "absorption_of_a_small_sphere_in_water_um2_per_um3": {"400 to 700 nm": 14, "700 to 1350 nm": 5.7}, "mean_interband_ε2_from_800_to_2500_nm": 39}, "structure": {"cell": {"a": 3.177, "c": 9.89}, "sites": [["Zr", "1a", 0, 0, 0], ["Nb", "2g", 0, 0, 0.3412], ["Mn", "1d", 0.5, 0.5, 0.5], ["Mn", "2h", 0.5, 0.5, 0.1978]], "relaxed_in": "r²SCAN", "starting_structure": "a calculated one from the Alexandria database"}, "ground_state": {"method": "r²SCAN", "program": "dft", "energy_above_hull_meV_per_atom": 148, "magnetic_order": "ferrimagnetic", "kind_of_order_is_decided_in_this_method": false}, "notes_on_the_results": {"notes": ["The free electrons' plasma energy is 4.58 eV (5.3 across c and 2.5 along c). The plasmon is given for light polarised across c, where the crystal conducts best. That polarisation's ε₁ first rises through zero at 1.84 eV, but with an ε₂ of 17 that is too damped to count as a plasmon. The lowest zero that is sharp, or has little loss, is the plasmon at 18.44 eV.", "Up to 8 eV, the mean ε₂ of the transitions between bands has a local peak of 19 at 4.0 eV. For light polarised across c, the ε₂ of the transitions between bands is already over 1 at 0.3 eV, the lowest energy that is looked at, so no onset is given. A clear window, in which it stays under 1 just above the plasmon, is looked for only where the plasmon lies under 5 eV.", "At 633 nm, by axis, ε is 2.1 + 17i across c and −4.4 + 21i along c. Depending on the polarisation, it reflects 49% across c and 59% along c, a contrast of 10 points.", "The absorption of a small sphere of it in water has no strong, clear peak between 0.5 and 5 eV, but rises to 45 μm² per μm³ by 5 eV. The sphere's plasmon needs ε₁ near −3.5 and a small ε₂.", "From 1.85 eV to 2.35 eV, ε₁ is negative for one polarisation and positive for another, and that is the widest of several such stretches. But to count as hyperbolic it has to be larger in size than ε₂ in both, and no such range is 0.05 eV wide. Within that stretch it comes nearest at 2.04 eV, where ε is 2.6 + 17i across c and −3.6 + 19i along c.", "The remaining notes are on the crystal's structure and ground state.", "The magnetic order is undecided, since the lowest states are too close to rank with confidence."]}, "run_times": {"this_property": ["r²SCAN single point with independent-particle optics (6 atoms, 864 k-points, 432-point k-mesh for the optics, 108 bands, k·p interpolation between the k-points, spin-polarised): 2.0 min on 4 vCPUs (AMD EPYC)."]}}